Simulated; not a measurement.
{"formula": "RuS2", "space_group": "Pa-3", "property": "point defect", "of": {"defect": "Se on S's site"}, "method": {"name": "r²SCAN supercell at one k-point, searched from several starting structures in PBEsol, corrected for its size, and set against HSE06's band edges", "program": "VASP 6.6.1, with our DFT code for the band edges and the permittivity, and pydefect 0.10.1 for the correction", "known_error": "This sort of defect wasn't checked systematically, but donors' levels deeper than 0.1 eV were 0.4 eV from measured ones on average, and anion vacancies' 0.6 eV; formation energies were 0.5 eV off for Schottky and Frenkel pairs, nearly all in halides, and a like calculation of neutral oxygen vacancies was 0.8 eV off."}, "notes": ["An electron that might trap itself beside it wasn't sought. Only the nearest neighbours are listed, so longer bonds may be left out."], "structure": {"cell": {"a": 5.632}, "sites": [["Ru", "4a", 0, 0, 0], ["S", "8c", 0.3879, 0.3879, 0.3879]], "relaxed_in": "r²SCAN", "starting_structure": "a measured one from the Crystallography Open Database"}, "values": {"host_band_gap_eV": 1.73, "stable_charges": [0], "transition_levels": [], "formation_energy_with_fermi_level_at_valence_band_top_eV": {"0": 0.23}, "formation_energy_with_fermi_level_in_mid_gap_eV": 0.23, "growth_for_these_energies": {"favours_the_defect": "most", "chemical_potentials_from_elements_at_0_K_eV": {"Se": 0.0, "S": -0.27}, "in_equilibrium_with": ["solid RuSe₂ from the Materials Project"]}}, "ground_state": {"method": "r²SCAN", "program": "our DFT code", "energy_above_hull_meV_per_atom": 0, "magnetic_order": "none"}, "notes_on_the_results": {"notes": ["Charges from +2 to −2 were calculated, in a supercell of 48 atoms whose images lie 9.8 Å apart. There, at one mean-value k-point, away from Γ, VASP relaxed 13 defect structures with PBEsol, and then, with r²SCAN, the best at each charge that the defect held. A relaxation stops, often at its first step in the second functional, once it is predicted to gain under 4 meV more in the first or 8 meV in the second, and that gain is counted. One that runs out of steps may have up to 50 meV left. The size correction (after Kumagai and Oba) uses a static permittivity of 17.5.", "Aligned by the mean electrostatic potential, HSE06's valence-band top lies 0.64 eV below r²SCAN's, and its conduction-band bottom 0.23 eV above r²SCAN's, whose gap is 0.86 eV with the supercell's settings. Unless it is said below, a deep level stays put while those edges move, so its depth changes by that edge's shift.", "The defect is neutral at every Fermi level, with no level in the gap.", "At a charge of 0, it has 1 S at 2.27 Å and 3 Ru at 2.41 Å, where S had 1 S at 2.19 Å and 3 Ru at 2.36 Å.", "The remaining notes are on the crystal's structure and ground state.", "An estimate puts this formula's other structure higher. It rests on a stored DFT result in ABINIT's r²SCAN, shifted by a fit to the scale of our DFT code's r²SCAN. Only the shift depends on a structure that a learned potential relaxed.", "At its size, the gap in r²SCAN is typically 20 to 40% too narrow, by our tests, and can be under half the real one."]}, "run_times": {"this_property": ["Our DFT code, r²SCAN single point (12 atoms, 54 k-points): 6 s on 4 vCPUs (AMD EPYC).", "Our DFT code, HSE06 single point with band energies (12 atoms, 5×5×5 k-mesh, bands at 3 k-points): 54 s on 16 vCPUs (AMD EPYC).", "Our DFT code, r²SCAN single point with band energies (12 atoms, 5×5×5 k-mesh, bands at 4 k-points): 6 s on 4 vCPUs (AMD EPYC).", "Our DFT code, r²SCAN DFPT Γ-point phonons, permittivity and Born charges with their ground state (12 atoms, 128 k-points, further k-points of its own for the field's response): 30 s on 16 vCPUs (AMD EPYC).", "pydefect, finite-size charge corrections, 12 runs: 2 to 3 s each on 4 vCPUs (AMD EPYC), summing to 29 s.", "Its runs, timed or not, include those on the perfect crystal, and any on an element, but not those behind its hull of competing phases."]}}